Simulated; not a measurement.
{"formula": "La3Y2Bi3", "space_group": "P6_3/mcm", "property": "magnetic ground state among collinear orders", "method": {"name": "r²SCAN+rVV10", "program": "dft", "known_error": "On metals with no moment on V to Ni or in an f shell in our tests, it told rightly whether a magnet has a net moment or is an antiferromagnet in 4 of 7, gave moments to 7 of 18 that have no magnetic order, and made weak magnets' moments several times too large. Its competing phases and elements may have used any of our builds. Put on one zero, their energies agreed within 0.13 meV per atom in nine of ten, but about one magnetic run in fifty ended in another state."}, "notes": ["The moments are spins alone, and a site's is that within a sphere whose radius is about 0.4 of its atom's shortest bond.", "The values with spin–orbit coupling rest on a further run, with no atom moved and the spins started along c. All the others leave it out.", "r²SCAN+rVV10 can give a metal moments that are too large, or that the real one lacks, and can choose the wrong order."], "caution": "Some of these results are doubtful; see the notes after them.", "values": {"magnetic_order": "antiferromagnetic", "kind_of_order_is_decided_in_this_method": false, "net_moment_μB_per_formula_unit": 0.0, "site_moments_μB": {"La": [0.16, -0.16, 0.0], "Y": [0.36, -0.36], "Bi": [0.04, -0.04, 0.0]}, "with_spin_orbit": {"sizes_of_spin_moments_μB": {"Y": 0.33}}, "without_it_on_the_same_k_points": {"sizes_of_spin_moments_μB": {"Y": 0.33}}, "list_of_orders": [{"order": "parallel spins (0.1 μB on La)", "energy_meV_per_magnetic_atom": 0}, {"order": "the ground state's order (spins opposed in none of the Y–Y pairs at 3.31 Å, none of the La–La pairs at 4.06 Å, all at 4.09 Å and 1/3 of the Y–Y pairs at 5.46 Å)", "energy_meV_per_magnetic_atom": 0.9}, {"order": "spins opposed in none of the Y–Y pairs at 3.31 Å and all at 5.46 Å (no moment on La and 0.3 μB on Y)", "energy_meV_per_magnetic_atom": 5.3}]}, "structure": {"cell": {"a": 9.464, "c": 6.618}, "sites": [["La", "6g", 0.2493, 0, 0.25], ["Y", "4d", "1/3", "2/3", 0], ["Bi", "6g", 0.6068, 0, 0.25]], "relaxed_in": "r²SCAN+rVV10", "starting_structure": "a calculated one from the Alexandria database"}, "ground_state": {"method": "r²SCAN+rVV10", "program": "dft", "energy_above_hull_meV_per_atom": 36}, "notes_on_the_results": {"notes": ["By their coarse meshes of k-points, the list's energies can be several meV off.", "The magnetic order is undecided, since the lowest states are too close to rank with confidence. One of them has a net moment of 2.1 μB per formula unit, and the values are for another. Spins are parallel out to 3.31 Å, and opposed in 1/3 of the Y–Y pairs at 5.46 Å and in 1/3 at 6.39 Å. The spins form (100) layers 2.7 to 5.5 Å apart, two up and two down.", "This is the lowest state found from 14 collinear starts. The list's distances and energies, per Y, are from rougher runs with fewer k-points, on the structure relaxed from parallel spins. With the full k-points, and relaxed only where that promised a gain, this state lies 0.6 meV per Y below parallel spins. Relaxing this order promised next to no gain, so its structure is the one to which the parallel start relaxed. The list leaves out further states, from +9.1 up."]}}